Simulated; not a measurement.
{"formula": "TiIrZn2", "space_group": "Pmmn", "property": "relaxed structure and formation energy", "method": {"name": "r²SCAN", "program": "dft", "known_error": "On alloys and other crystals with few anions or none in our tests, it missed measured formation enthalpies by 0.05 eV per atom and volumes by 1.5% on average. Its competing phases and elements may have used one too. Put on one zero, their energies agreed within 0.13 meV per atom in nine of ten, but about one magnetic run in fifty ended in another state."}, "notes": ["A learned potential took the relaxation's first steps, and DFT finished it. No distortion of lower symmetry was looked for, except any that an order of spins or orbitals brings, so the crystal may be unstable against one.", "The values with spin–orbit coupling rest on a further run, with no atom moved. All the others leave it out.", "The hull is built from a list of measured and predicted phases of these elements, in the same method. Most of those were relaxed by a learned potential and then loosely by DFT, which in a few left the potential's cell as it was.", "In our tests the cohesive energies of 22 transition metals missed by 0.4 eV per atom on average, and a compound carries its elements' errors in proportion.", "The states at the Fermi level are averaged over about 0.1 eV.", "The formation energy is relative to ω-Ti (lower in r²SCAN than its usual form), fcc Ir and hcp Zn."], "values": {"formation_energy_eV_per_atom": -0.534, "energy_above_hull_meV_per_atom": 5, "cohesive_energy_eV_per_atom": 4.22, "band_gap_eV": 0.0, "states_at_fermi_level_per_eV_per_atom": 0.4, "unenhanced_sommerfeld_coefficient_mJ_per_K2_per_mol_of_atoms": 0.95, "density_g_per_cm3": 10.81, "volume_Å3_per_atom": 14.24, "magnetic_order": "none", "formation_energy_with_spin_orbit_eV_per_atom": -0.528, "band_gap_with_spin_orbit_eV": 0.0, "states_at_fermi_level_with_spin_orbit_per_eV_per_atom": 0.4, "dimensions_of_bonding": 3, "is_polar": false, "nearest_neighbours_Å": {"Ti–Ir": 2.6, "Zn–Zn": 2.63}, "neighbours": {"Ti": "4 Ir (2 at 2.60 and 2 at 2.76 Å) and 8 Zn (2 at 2.65, 4 at 2.77 and 2 at 2.85 Å) [anticuboctahedron]", "Ir": "4 Ti (2 at 2.60 and 2 at 2.76 Å) and 8 Zn (2 at 2.65, 4 at 2.75 and 2 at 2.77 Å) [anticuboctahedron]", "Zn": "4 Zn (2 at 2.63, 1 at 2.67 and 1 at 2.83 Å), 4 Ti (1 at 2.65, 2 at 2.77 and 1 at 2.85 Å) and 4 Ir (1 at 2.65, 2 at 2.75 and 1 at 2.77 Å) [anticuboctahedron]"}, "shortest_distances_of_other_pairs_Å": {"Ti–Ti": 3.72, "Ir–Ir": 3.85}, "lowest_mixture_of_other_formulas": [{"formula": "TiIrZn", "space_group": "P-3m1", "share_of_atoms": 0.635, "formation_energy_eV_per_atom": -0.708, "structure_is_from": "OQMD"}, {"formula": "Ir2Zn11", "space_group": "I-43m", "share_of_atoms": 0.25, "formation_energy_eV_per_atom": -0.225, "structure_is_from": "the Materials Project"}, {"formula": "TiZn2", "space_group": "P6_3/mmc", "share_of_atoms": 0.115, "formation_energy_eV_per_atom": -0.29, "structure_is_from": "the Materials Project"}], "energy_above_that_mixture_meV_per_atom": 5}, "structure": {"origin_choice": 2, "cell": {"a": 4.393, "b": 5.498, "c": 4.715}, "sites": [["Ti", "2a", 0.25, 0.25, 0.1269], ["Ir", "2b", 0.25, 0.75, 0.1664], ["Zn", "4e", 0.25, 0.5072, 0.6528]], "relaxed_in": "r²SCAN", "before_relaxation": {"source": "a calculated one from the Alexandria database", "space_group": "Pmmn", "origin_choice": 2, "cell": {"a": 4.435, "b": 5.553, "c": 4.757}, "sites": [["Ti", "2a", 0.25, 0.25, 0.127], ["Ir", "2b", 0.25, 0.75, 0.1647], ["Zn", "4e", 0.25, 0.5072, 0.6531]]}}, "notes_on_the_results": {"notes": ["Learned potentials relaxed some other structures of this formula and put them higher, and DFT didn't calculate them. The nearest is in space group Fm-3m, and is estimated to lie about 115 meV per atom higher.", "The relaxed crystal is itself among the listed phases, one from Alexandria.", "No lower state came from starting with parallel or opposed spins."]}, "run_times": {"relaxation_and_ground_state": ["The learned potential PET-MAD, first guess at the structure, which DFT may not use (8 atoms): 14 s on 4 vCPUs (Intel Xeon).", "r²SCAN single point, 9 runs (8 atoms): from 9 s (300 k-points, light settings) to 22 s (300 k-points, spin-polarised, light settings) on 4 vCPUs (AMD EPYC), summing to 2.2 min.", "r²SCAN single point, 4 runs (16 atoms, spin-polarised, light settings): from 11 s (150 k-points) to 13 s (144 k-points) on 16 vCPUs (AMD EPYC), summing to 49 s.", "r²SCAN relaxation (8 atoms, 336 k-points, 6 steps): 10 s on 16 vCPUs (AMD EPYC).", "r²SCAN single point with band energies (8 atoms, 360 k-points, bands at 320 k-points): 10 s on 16 vCPUs (AMD EPYC).", "r²SCAN single point with density of states (8 atoms, 192 k-points, 1,536-point k-mesh for the density of states): 10 s on 16 vCPUs (AMD EPYC).", "r²SCAN+SOC single point with density of states (8 atoms, 192 k-points, 1,536-point k-mesh for the density of states): 24 s on 16 vCPUs (AMD EPYC).", "Together these used 37 vCPU-minutes."]}}